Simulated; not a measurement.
{"material": "amorphous Sb₄₀Si₂₂Se₃₈", "family": "infrared chalcogenide glasses", "design": {"base": "Se", "second": "Si", "second_percent": 22, "third": "Sb", "third_percent": 40, "fourth": null, "fourth_percent": 0}, "nominal_atomic_percent": {"Sb": 40.0, "Se": 38.0, "Si": 22.0}, "method": "One cell of this glass, which learned potentials quenched from the melt and DFT then relaxed. One cell's values scatter about the glass's. The melts were cooled under a load, which was chosen to bring six trial glasses near their measured densities. So fast a quench leaves more disorder than a real glass has, and the composition may really crystallise or unmix. VASP then calculated the cells in r²SCAN+rVV10 at one k-point, without spin. A cell counts as relaxed if no force is over 0.15 eV/Å. A learned potential proposes how the ions follow a strain or a field, and directions in which it slides are pinned. That can leave one cell's modulus a fifth too high. The moduli are Voigt's averages, an upper bound. Neighbours are counted within 0.4 Å of the sum of their covalent radii but not across four-membered rings, and their means are over the atoms. The mean bond length averages each kind of bond's median. The formation energy is from the elements' crystals and molecules, whose runs had their own cutoff and k-meshes, with no correction. The electrons' responses are plain r²SCAN's. The spectrum is of independent electrons on a finer mesh, with the empty bands raised by HSE06's shift. Tauc's line is fitted where α is 100,000 to 400,000 per cm. The index is at 1550 nm, from that spectrum alone. The index leaves out the defects' absorption, below the Tauc gap or under 0.25 eV in r²SCAN. A nearly gapless cell's index can be a fifth from the others'.", "check_against_measurements": {"summary": "Against measurements on chalcogenide films and glasses, this method's mean error, and its root-mean-square error in a change, were: density 3% low and 4% (32 cases, and 1 with no value); Young's modulus 14% low and 20% (32 cases); index 7% high and 11% (18 cases); dielectric constant κ 4% high and 24% (8 cases, and 2 with no value); Tauc gap 22% low and 29% (27 cases). Over amorphous materials of all sorts, they were 1% high and 2% for 50 bond lengths, and 1% high and 13% for 53 coordination numbers. Between like materials the Tauc gap did no better than predicting no change. There were too few cases to judge dielectric constant κ. No formation energy or thermal conductivity was compared.", "properties": {"density": {"bar": "met", "least_change_taken_as_resolved": "10%"}, "Young's modulus": {"bar": "missed, with an error in a change of 20%, against a bar of 13% and 44% for predicting no change", "least_change_taken_as_resolved": "22%"}, "refractive index": {"bar": "missed, with an error in a change of 11%, against a bar of 3.5% and 22% for predicting no change", "least_change_taken_as_resolved": "13%"}, "mean bond length": {"bar": "missed, with an error in a change of 2.7% among films, against a bar of 2% and 22% for predicting no change", "least_change_taken_as_resolved": "4%"}, "mean coordination number": {"bar": "missed, with an error in a change of 13% (15% among films), against a bar of 10% and 69% for predicting no change", "least_change_taken_as_resolved": "17%"}}, "failed": {"Tauc gap, between like materials": "an error in a change of 29%, against a bar of 9% and 24% for predicting no change"}}, "caution": "Some of these results are doubtful; see the notes after them.", "atoms_in_the_cell": {"Sb": 40, "Se": 38, "Si": 22}, "density_g_per_cm3": 4.608, "youngs_modulus_gpa": 23.577, "mean_coordination": 2.86, "mean_bond_length_angstrom": 2.566, "formation_energy_ev_per_atom": -0.133, "bulk_modulus_gpa": 16.401, "shear_modulus_gpa": 9.353, "failures": [], "structure_from_the_learned_potential": {"cubic_cell_side_angstrom": 14.417, "positions_angstrom": {"Sb": [[10.913, 1.781, 0.563], [1.486, 12.02, 9.925], [2.081, 3.95, 0.797], [13.214, 8.51, 3.753], [6.684, 0.885, 5.458], [2.989, 2.198, 3.691], [4.304, 12.402, 4.247], [5.797, 1.951, 2.93], [3.338, 12.358, 1.463], [12.147, 13.748, 12.387], [0.367, 0.137, 1.782], [9.735, 6.834, 1.469], [10.768, 13.323, 0.516], [0.558, 11.942, 6.512], [9.87, 3.048, 3.535], [4.627, 9.962, 0.622], [10.971, 5.73, 3.854], [4.205, 6.398, 2.573], [2.36, 14.264, 5.259], [1.857, 12.147, 12.896], [2.644, 10.098, 4.818], [7.38, 5.197, 6.463], [13.585, 12.501, 0.162], [11.588, 10.52, 5.089], [7.398, 10.856, 0.57], [13.452, 12.512, 4.136], [0.672, 10.571, 2.782], [5.148, 2.288, 7.441], [8.268, 11.585, 12.285], [4.489, 0.697, 11.519], [9.199, 10.931, 3.384], [8.831, 2.659, 6.181], [7.724, 12.185, 5.5], [0.239, 0.167, 10.251], [5.807, 4.588, 4.172], [8.05, 8.3, 3.291], [12.67, 2.147, 12.723], [14.062, 4.326, 2.36], [0.854, 1.718, 13.911], [5.033, 9.022, 3.408]], "Se": [[12.66, 5.29, 0.369], [12.06, 8.888, 1.407], [4.02, 13.347, 9.056], [7.872, 3.148, 9.544], [7.586, 13.796, 8.892], [13.053, 13.443, 7.666], [1.234, 7.659, 0.949], [6.036, 4.218, 12.523], [9.53, 4.749, 12.636], [10.62, 4.914, 8.194], [2.639, 3.259, 9.991], [4.72, 1.429, 14.204], [11.709, 7.89, 9.705], [13.611, 4.835, 10.403], [6.776, 10.195, 10.643], [13.5, 9.867, 7.379], [9.931, 9.478, 12.197], [5.694, 8.308, 6.362], [13.411, 11.061, 10.725], [9.62, 8.34, 6.785], [13.663, 8.013, 12.561], [13.701, 6.358, 6.819], [1.692, 5.024, 12.83], [6.876, 7.679, 13.244], [7.589, 5.12, 1.369], [7.173, 13.404, 1.168], [2.913, 8.347, 11.91], [4.708, 6.201, 9.355], [2.105, 6.409, 4.13], [9.935, 13.563, 5.907], [2.358, 8.553, 8.29], [11.988, 1.704, 4.272], [8.394, 1.092, 12.279], [5.187, 12.751, 12.439], [8.02, 6.808, 9.887], [0.346, 2.771, 6.982], [10.789, 0.745, 9.261], [10.253, 11.343, 8.931]], "Si": [[12.536, 11.478, 8.715], [1.571, 1.725, 8.631], [3.941, 3.638, 5.622], [3.292, 0.511, 7.614], [8.998, 6.795, 5.204], [4.06, 7.249, 7.39], [7.582, 5.525, 13.583], [12.557, 5.989, 8.752], [9.748, 13.423, 8.164], [2.876, 5.626, 6.144], [2.693, 7.058, 9.988], [13.43, 7.431, 0.315], [1.005, 4.967, 7.342], [1.341, 7.236, 13.106], [7.975, 3.298, 11.801], [12.92, 1.928, 2.19], [1.333, 5.127, 9.637], [8.038, 8.506, 11.424], [5.149, 13.677, 0.155], [1.991, 0.191, 12.151], [8.652, 1.067, 9.999], [9.9, 7.036, 8.642]]}}, "structure_relaxed_by_dft": {"cubic_cell_side_angstrom": 14.517, "positions_angstrom": {"Sb": [[11.057, 1.815, 0.523], [1.188, 12.091, 10.136], [2.171, 3.927, 0.799], [13.392, 8.551, 3.863], [6.608, 0.95, 5.615], [2.983, 2.281, 3.735], [4.347, 12.687, 4.319], [5.838, 2.073, 3.082], [3.444, 12.568, 1.53], [12.246, 13.994, 12.442], [0.331, 14.516, 1.807], [9.842, 6.662, 1.502], [10.77, 13.483, 0.447], [0.439, 12.121, 6.387], [9.901, 2.927, 3.566], [4.629, 10.132, 0.645], [11.04, 5.565, 3.903], [4.223, 6.63, 2.693], [2.265, 14.485, 5.296], [1.892, 12.229, 12.95], [2.727, 10.285, 4.866], [7.435, 5.243, 6.449], [13.717, 12.59, 14.469], [11.663, 10.527, 5.166], [7.454, 10.92, 0.558], [13.387, 12.552, 4.03], [0.668, 10.603, 2.83], [5.057, 2.438, 7.55], [8.268, 11.708, 12.374], [4.594, 0.734, 11.602], [9.473, 10.763, 3.286], [8.802, 2.699, 6.2], [7.849, 11.891, 5.333], [0.181, 0.269, 10.389], [5.773, 4.728, 4.212], [8.156, 8.23, 3.245], [12.917, 2.245, 12.868], [14.23, 4.225, 2.421], [0.965, 1.631, 14.1], [5.122, 9.289, 3.454]], "Se": [[12.816, 5.22, 0.46], [12.172, 8.846, 1.535], [3.931, 13.502, 9.14], [7.961, 3.188, 9.513], [7.582, 13.868, 8.891], [13.142, 13.557, 7.746], [1.274, 7.564, 1.006], [6.139, 4.249, 12.522], [9.623, 4.798, 12.635], [10.718, 5.01, 8.276], [2.532, 3.248, 10.133], [4.93, 1.498, 14.275], [11.784, 8.03, 9.765], [13.691, 4.963, 10.472], [6.734, 10.247, 10.84], [13.757, 10.02, 7.508], [9.992, 9.62, 12.258], [5.767, 8.275, 6.406], [13.276, 11.17, 10.836], [9.752, 8.351, 6.753], [13.742, 8.018, 12.76], [13.839, 6.506, 6.922], [1.476, 4.912, 12.963], [7.044, 7.701, 13.417], [7.691, 4.995, 1.312], [7.296, 13.447, 1.233], [2.954, 8.206, 12.106], [4.735, 6.11, 9.399], [2.098, 6.619, 4.241], [9.839, 13.599, 5.772], [2.513, 8.627, 8.479], [12.062, 1.608, 4.309], [8.553, 1.122, 12.225], [5.321, 12.906, 12.543], [8.081, 6.967, 9.922], [0.292, 2.876, 7.047], [10.793, 0.719, 9.078], [10.262, 11.395, 8.84]], "Si": [[12.563, 11.566, 8.733], [1.499, 1.766, 8.685], [3.9, 3.755, 5.676], [3.252, 0.579, 7.682], [9.116, 6.781, 5.197], [4.125, 7.28, 7.479], [7.678, 5.517, 13.633], [12.642, 6.119, 8.823], [9.708, 13.475, 8.042], [2.856, 5.745, 6.224], [2.776, 7.043, 10.11], [13.541, 7.396, 0.424], [0.997, 5.056, 7.432], [1.302, 7.152, 13.254], [8.081, 3.333, 11.775], [13.01, 1.84, 2.225], [1.337, 5.179, 9.732], [8.109, 8.601, 11.536], [5.297, 13.835, 0.159], [2.066, 0.214, 12.186], [8.703, 1.066, 9.928], [9.989, 7.144, 8.699]]}}, "notes_on_the_results": {"known_limit": "A later test found that the cells of amorphous Sb₄₀Si₂₂Se₃₈ have partly unmixed. On average, Sb is 64% of the atoms in a cell's richer half and 18% in the other, where a random mix would give about 48% and 32%. The means over the cells may therefore depend on their size, and needn't be a uniform film's."}, "run_times": ["melt and quench on a learned NEP in LAMMPS, and an anneal on PET-MAD-S 1.6, 6 runs (100 atoms): 661 to 1,560 s each on 4 vCPUs (AMD EPYC, Intel Xeon).", "r²SCAN+rVV10 relaxation in VASP, 6 runs (100 atoms): 360 to 2,335 s each on 16 vCPUs (AMD EPYC, Intel Xeon).", "r²SCAN response to a field in VASP, 4 runs (100 atoms): 2,670 to 7,060 s each on 16 vCPUs (AMD EPYC, Intel Xeon).", "r²SCAN+rVV10 force constants in VASP, 4 runs (100 atoms): 608 to 1,236 s each on 16 vCPUs (AMD EPYC).", "r²SCAN+rVV10 elastic constants in VASP, 6 runs (100 atoms): 650 to 1,425 s each on 16 vCPUs (AMD EPYC, Intel Xeon).", "HSE06 levels in VASP, 4 runs (100 atoms): 126 to 216 s each on 16 vCPUs (AMD EPYC, Intel Xeon).", "r²SCAN optical spectrum in VASP, 4 runs (100 atoms): 496 to 789 s each on 16 vCPUs (AMD EPYC)."]}